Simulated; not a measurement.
{"material": "amorphous Y₀.₆B₀.₄O₀.₉₁N₀.₃₉ on GaN", "family": "amorphous insulators on GaN and silicon carbide", "design": {"channel": "GaN", "host": "Y", "guest": "B", "share": 0.4, "nitrogen": 0.3}, "what": "one cell of amorphous Y₀.₆B₀.₄O₀.₉₁N₀.₃₉", "formula": "Y30B20N20O45", "method": "Quenched from the melt with the learned potential PET-MAD, which also gave the vibrations, and relaxed with its cell in r²SCAN (our DFT code). The gap with vibrations is from one snapshot, so its difference from the gap at rest is noisy. A gap is at Γ. It passes over one filled level for every 20 anions, and up to as many empty ones that are spread over fewer than ten atoms. The optical permittivity is from r²SCAN in VASP.", "check_against_measurements": {"summary": "Barriers for holes were compared with 18 photoemission values from three groups, mostly of simple oxides on GaN. A change of insulator within one group's values was 0.63 eV off, against 1.03 eV for predicting no change, but among the metal oxides alone it was hardly better than predicting no change. Barriers for electrons failed the same check (1.6 eV off, no better than no change), and oxynitrides, the interface's own dipole and the other properties are unchecked.", "properties": {"barrier for holes": {"bar": "missed, with an error in a change of 0.63 eV, where 0.5 was allowed and predicting no change gives 1.03", "least_change_taken_as_resolved": "0.65 eV"}}, "failed": {"barrier for electrons": "an error in a change of 1.63 eV, against a bar of 0.50 and 1.60 for predicting no change"}}, "known_limit": "Against 12 measured cases on GaN and SiC, ten of this method's conduction edges were within about 0.8 eV, as often high as low. MgO's was about 3 eV too low, and that of an oxide of Al and Ti 1.5 eV too high. So a change in the barrier for electrons between insulators was no better than predicting none.", "caveats": ["By our own rule, a cell is partly crystallised if its cations' strongest Bragg peak is over half a perfect crystal's. Glassy ones have 0.15 to 0.4 of it, and some lie between.", "The hybrid's gaps of these glasses can miss those of real films by about 2 eV either way. Silica's is 9.9 eV against a measured 8.9 (Afanas'ev and Stesmans, 2000), and MgO's barriers on GaN are 2.3 eV for holes and 0.1 for electrons, against a measured 1.2 and 2.8 (Supardan and colleagues, 2019)."], "quench_ps": 13.8, "partly_crystallised": false, "density_g_cm3": 4.242, "optical_permittivity_zz": 3.906, "gap_ev": {"r2scan": 3.363, "hse06": 4.242, "dielectric_dependent_pbe0": 5.027, "dielectric_dependent_pbe0_with_vibrations": 4.651}, "cations": {"B": {"anions_around": 2.95, "median_bond_angstrom": 1.414}, "Y": {"anions_around": 6.467, "median_bond_angstrom": 2.342}}, "largest_force_left_ev_angstrom": 0.061, "structure_from_learned_potential": {"lattice_angstrom": [[11.559, 0.0, 0.0], [0.0, 11.559, 0.0], [0.0, 0.0, 11.559]], "sites_fractional": [["Y", 0.7343, 0.9872, 0.656], ["B", 0.2233, 0.8482, 0.8002], ["B", 0.8474, 0.0428, 0.3921], ["B", 0.3032, 0.0037, 0.2664], ["Y", 0.4542, 0.8675, 0.7109], ["O", 0.3914, 0.1949, 0.4269], ["O", 0.3218, 0.4464, 0.4938], ["N", 0.6921, 0.8912, 0.2344], ["Y", 0.0711, 0.2415, 0.0458], ["Y", 0.3996, 0.6293, 0.487], ["O", 0.4632, 0.5353, 0.926], ["N", 0.5319, 0.926, 0.3724], ["B", 0.3533, 0.6413, 0.1897], ["O", 0.848, 0.3798, 0.412], ["O", 0.7326, 0.5671, 0.6903], ["O", 0.2662, 0.6446, 0.1019], ["O", 0.3068, 0.3353, 0.8781], ["O", 0.6315, 0.0752, 0.9848], ["O", 0.1184, 0.7841, 0.4473], ["B", 0.0319, 0.9683, 0.0522], ["O", 0.2692, 0.2615, 0.0648], ["Y", 0.3257, 0.4565, 0.023], ["B", 0.3178, 0.2406, 0.9535], ["B", 0.5044, 0.8857, 0.4818], ["Y", 0.5521, 0.1623, 0.8357], ["Y", 0.57, 0.5025, 0.2425], ["Y", 0.3303, 0.2648, 0.2582], ["N", 0.1683, 0.7575, 0.7228], ["O", 0.398, 0.8401, 0.5218], ["B", 0.7996, 0.2609, 0.6751], ["O", 0.7073, 0.2972, 0.1718], ["Y", 0.9373, 0.1333, 0.8329], ["Y", 0.7118, 0.7867, 0.4191], ["O", 0.5946, 0.8709, 0.5658], ["O", 0.8469, 0.8424, 0.5719], ["N", 0.3676, 0.138, 0.913], ["N", 0.832, 0.9452, 0.8293], ["Y", 0.9229, 0.5133, 0.2853], ["N", 0.2785, 0.9452, 0.7519], ["Y", 0.799, 0.3903, 0.0314], ["O", 0.0487, 0.5119, 0.4318], ["Y", 0.7261, 0.2462, 0.3577], ["N", 0.9896, 0.7798, 0.8464], ["B", 0.7467, 0.6448, 0.0765], ["Y", 0.7434, 0.1161, 0.1202], ["N", 0.7293, 0.3606, 0.6454], ["O", 0.0549, 0.8567, 0.0906], ["O", 0.4153, 0.4113, 0.1868], ["N", 0.9673, 0.3942, 0.1286], ["Y", 0.2669, 0.196, 0.7356], ["Y", 0.0971, 0.6815, 0.9986], ["O", 0.5209, 0.5189, 0.5928], ["O", 0.6246, 0.0934, 0.2769], ["O", 0.7504, 0.1659, 0.7339], ["O", 0.2868, 0.8951, 0.22], ["O", 0.7752, 0.0753, 0.4806], ["B", 0.6229, 0.9773, 0.2982], ["Y", 0.0328, 0.3413, 0.5041], ["O", 0.2341, 0.819, 0.9201], ["O", 0.9035, 0.9323, 0.3989], ["N", 0.1802, 0.3687, 0.6393], ["O", 0.227, 0.5908, 0.8463], ["O", 0.5826, 0.9898, 0.7729], ["N", 0.9524, 0.5289, 0.9527], ["N", 0.8688, 0.1154, 0.2959], ["Y", 0.2849, 0.9947, 0.0083], ["Y", 0.4716, 0.3386, 0.5428], ["O", 0.5641, 0.7548, 0.8354], ["B", 0.2459, 0.4584, 0.5883], ["Y", 0.1948, 0.9164, 0.5665], ["B", 0.2548, 0.6488, 0.7345], ["N", 0.9993, 0.6106, 0.713], ["O", 0.343, 0.0846, 0.1932], ["O", 0.9241, 0.003, 0.1262], ["Y", 0.6451, 0.8933, 0.9421], ["O", 0.5781, 0.6413, 0.39], ["O", 0.4629, 0.8719, 0.0322], ["B", 0.105, 0.1965, 0.2956], ["Y", 0.9935, 0.6618, 0.5228], ["B", 0.3119, 0.1143, 0.4591], ["Y", 0.1648, 0.7529, 0.2746], ["O", 0.1347, 0.4605, 0.0171], ["N", 0.8315, 0.6424, 0.4107], ["O", 0.8676, 0.2114, 0.9868], ["Y", 0.7123, 0.507, 0.4986], ["O", 0.4485, 0.2335, 0.6921], ["N", 0.7722, 0.7413, 0.0166], ["N", 0.0725, 0.119, 0.2151], ["O", 0.0099, 0.6685, 0.1928], ["O", 0.5943, 0.3822, 0.3964], ["O", 0.0811, 0.2566, 0.8521], ["N", 0.1536, 0.2748, 0.3593], ["B", 0.9168, 0.8692, 0.8379], ["B", 0.0525, 0.7135, 0.7537], ["B", 0.7329, 0.4486, 0.7298], ["Y", 0.8742, 0.812, 0.1769], ["N", 0.3356, 0.6659, 0.3055], ["O", 0.9173, 0.2559, 0.659], ["O", 0.2602, 0.1046, 0.5633], ["O", 0.4652, 0.6435, 0.1386], ["N", 0.0822, 0.0436, 0.9753], ["N", 0.7346, 0.553, 0.1443], ["O", 0.2467, 0.5777, 0.6263], ["B", 0.9579, 0.0798, 0.2191], ["B", 0.9276, 0.914, 0.521], ["O", 0.2765, 0.0229, 0.3829], ["O", 0.0112, 0.9704, 0.5772], ["B", 0.0142, 0.4647, 0.0402], ["Y", 0.4786, 0.8218, 0.2172], ["Y", 0.8466, 0.6314, 0.8392], ["Y", 0.5442, 0.575, 0.7691], ["Y", 0.1026, 0.4459, 0.8062], ["Y", 0.399, 0.7117, 0.9493], ["O", 0.3763, 0.6899, 0.7394], ["O", 0.7223, 0.4461, 0.8494]]}, "structure_after_r2scan": {"lattice_angstrom": [[11.351, 0.396, 0.127], [0.396, 11.614, 0.448], [0.127, 0.448, 11.562]], "sites_fractional": [["Y", 0.733, 0.0048, 0.6599], ["B", 0.2266, 0.8526, 0.8002], ["B", 0.8418, 0.0455, 0.388], ["B", 0.2901, 0.9987, 0.2839], ["Y", 0.4591, 0.8729, 0.7136], ["O", 0.3464, 0.201, 0.4276], ["O", 0.2985, 0.4771, 0.4869], ["N", 0.6883, 0.9117, 0.2326], ["Y", 0.0959, 0.2402, 0.0429], ["Y", 0.394, 0.6408, 0.4929], ["O", 0.4858, 0.5295, 0.9284], ["N", 0.5172, 0.9382, 0.3658], ["B", 0.3661, 0.6269, 0.1908], ["O", 0.7532, 0.4262, 0.3528], ["O", 0.7463, 0.5915, 0.6666], ["O", 0.2798, 0.6293, 0.1029], ["O", 0.4458, 0.2963, 0.9347], ["O", 0.6278, 0.0748, 0.9851], ["O", 0.1217, 0.7623, 0.4515], ["B", 0.0367, 0.9656, 0.061], ["O", 0.2905, 0.2511, 0.0626], ["Y", 0.3416, 0.4393, 0.0163], ["B", 0.3644, 0.2152, 0.9714], ["B", 0.4915, 0.905, 0.4809], ["Y", 0.5462, 0.1686, 0.8301], ["Y", 0.5857, 0.4682, 0.2223], ["Y", 0.4223, 0.2271, 0.2533], ["N", 0.1775, 0.7624, 0.7306], ["O", 0.3927, 0.8479, 0.525], ["B", 0.8063, 0.2655, 0.6677], ["O", 0.686, 0.306, 0.1579], ["Y", 0.948, 0.1315, 0.8486], ["Y", 0.708, 0.8161, 0.4252], ["O", 0.5819, 0.9068, 0.564], ["O", 0.8323, 0.8397, 0.579], ["N", 0.3575, 0.1138, 0.914], ["N", 0.8355, 0.9657, 0.8317], ["Y", 0.9157, 0.5095, 0.2734], ["N", 0.2701, 0.9514, 0.7392], ["Y", 0.804, 0.3963, 0.0199], ["O", 0.0012, 0.4772, 0.4488], ["Y", 0.7134, 0.2459, 0.3526], ["N", 0.9918, 0.7856, 0.8478], ["B", 0.7577, 0.6525, 0.0735], ["Y", 0.7361, 0.1201, 0.1125], ["N", 0.7853, 0.3868, 0.6347], ["O", 0.0723, 0.8537, 0.1032], ["O", 0.4208, 0.4033, 0.179], ["N", 0.9708, 0.3856, 0.1251], ["Y", 0.2569, 0.16, 0.7439], ["Y", 0.1034, 0.6798, 0.0032], ["O", 0.5205, 0.5051, 0.5871], ["O", 0.597, 0.1114, 0.2636], ["O", 0.7202, 0.1925, 0.7102], ["O", 0.2841, 0.8884, 0.2463], ["O", 0.7644, 0.0812, 0.4738], ["B", 0.6032, 0.99, 0.2876], ["Y", 0.0563, 0.3123, 0.54], ["O", 0.2483, 0.82, 0.9194], ["O", 0.8988, 0.9334, 0.4034], ["N", 0.1954, 0.3765, 0.6502], ["O", 0.2394, 0.5859, 0.8557], ["O", 0.5831, 0.9875, 0.7783], ["N", 0.9582, 0.5364, 0.9497], ["N", 0.8598, 0.1171, 0.2866], ["Y", 0.2866, 0.9775, 0.0304], ["Y", 0.4245, 0.3293, 0.5319], ["O", 0.5802, 0.7483, 0.8383], ["B", 0.2438, 0.4757, 0.5951], ["Y", 0.1882, 0.9199, 0.5602], ["B", 0.2656, 0.6533, 0.7443], ["N", 0.005, 0.6298, 0.7113], ["O", 0.3381, 0.0726, 0.2034], ["O", 0.9276, 0.9994, 0.1308], ["Y", 0.6416, 0.896, 0.9509], ["O", 0.5749, 0.6803, 0.4099], ["O", 0.4654, 0.8594, 0.0458], ["B", 0.0957, 0.1801, 0.2972], ["Y", 0.9841, 0.6484, 0.5147], ["B", 0.2361, 0.1496, 0.4446], ["Y", 0.1662, 0.7434, 0.275], ["O", 0.1431, 0.4421, 0.0086], ["N", 0.8391, 0.6787, 0.3721], ["O", 0.8589, 0.2145, 0.9849], ["Y", 0.6978, 0.5324, 0.49], ["O", 0.4296, 0.21, 0.6821], ["N", 0.7856, 0.7557, 0.0244], ["N", 0.0684, 0.1182, 0.2098], ["O", 0.0222, 0.6532, 0.1857], ["O", 0.5399, 0.3295, 0.3777], ["O", 0.0905, 0.2613, 0.8482], ["N", 0.1374, 0.2322, 0.381], ["B", 0.9182, 0.8803, 0.8397], ["B", 0.0579, 0.7263, 0.7522], ["B", 0.7672, 0.4724, 0.7118], ["Y", 0.8712, 0.8034, 0.1962], ["N", 0.3446, 0.6575, 0.304], ["O", 0.9211, 0.2159, 0.6599], ["O", 0.195, 0.1264, 0.5633], ["O", 0.4823, 0.6324, 0.1446], ["N", 0.086, 0.0423, 0.9794], ["N", 0.7419, 0.5512, 0.1285], ["O", 0.2536, 0.5838, 0.6427], ["B", 0.9546, 0.0785, 0.2134], ["B", 0.9173, 0.9059, 0.5267], ["O", 0.2445, 0.0268, 0.3913], ["O", 0.9978, 0.9548, 0.5826], ["B", 0.0195, 0.4594, 0.0357], ["Y", 0.4824, 0.8021, 0.2388], ["Y", 0.8449, 0.6508, 0.8341], ["Y", 0.5559, 0.5705, 0.7638], ["Y", 0.1049, 0.464, 0.8062], ["Y", 0.4188, 0.7027, 0.959], ["O", 0.3886, 0.6897, 0.7424], ["O", 0.7464, 0.4672, 0.8319]]}, "run_times": ["r²SCAN and HSE06 on the channel's crystal in our DFT code (4 atoms): 11 s on 16 vCPUs (Intel Xeon).", "melt, quench and vibrations of the glass with PET-MAD, 6 runs (115 atoms): 1,959 to 2,576 s each on 4 vCPUs (AMD EPYC).", "r²SCAN relaxation of the glass in our DFT code, 6 runs (115 atoms): 217 to 849 s each on 16 vCPUs (Intel Xeon).", "levels of the glass in our DFT code, once with HSE06 and twice with dielectric-dependent PBE0, 6 runs (115 atoms): 375 to 1,295 s each on 16 vCPUs (Intel Xeon).", "melt and quench of the insulator on the channel with PET-MAD, 10 runs (291 atoms): 919 to 2,145 s each on 16 vCPUs (AMD EPYC).", "r²SCAN relaxation of the stack in our DFT code, 10 runs (381 atoms): 495 to 1,134 s each on 16 vCPUs (Intel Xeon)."]}